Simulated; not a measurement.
{"material": "amorphous Ga₀.₇La₀.₃O₁.₅ on monolayer WS₂", "family": "amorphous insulators on monolayer channels", "design": {"channel": "WS2", "host": "Ga", "guest": "La", "share": 0.3, "nitrogen": 0}, "what": "one periodic stack of amorphous Ga₀.₇La₀.₃O₁.₅ and monolayer WS₂, with two interfaces", "formula": "Ga35La15W12H8O79S24", "method": "A stack is periodic, with one perfect trigonal prismatic sheet of 12 formula units between the two faces of a film of the insulator. The film was melted and quenched alone by the learned potential PET-MAD, with every mass set to 25 u, and four hydrogens on each face, which extra anions balance (two H₂O in an oxide). Restraints kept it within 21 Å, the anions apart, and each hydrogen on an anion near its face. That potential, with D3's dispersion, laid the sheet on the film and set the stack's height. Then r²SCAN+rVV10 relaxed its atoms for up to about eight steps at Γ, and r²SCAN at one other k-point lined up the sheet and the film's middle by the potentials at their atoms. The insulator's edges are medians over 6 cells of the glass alone, which PET-MAD quenched and r²SCAN relaxed. They are from PBE0 with 1/ε∞ of exact exchange, in one snapshot of PET-MAD's zero-point and 300 K vibrations. The sheet is cut from the 2H crystal, as r²SCAN+rVV10 relaxes that. Its edges are the free sheet's in HSE06, each moved as spin–orbit coupling moves r²SCAN's. The code is our DFT code, but for the crystal, the spin–orbit shifts and the glass's ε∞, which are VASP's.", "check_against_measurements": {"summary": "This method failed its check, against 20 barriers for holes by photoemission on MoS₂ and WS₂ of one or more layers. A change of insulator was 1.31 eV off (root mean square), where 0.5 was allowed and predicting no change gives 1.28. The values were 1.0 eV off, and the worst, one each of TiO₂ and ZnO, 2.5 eV. Three changes of channel on silica were 0.95 eV off, against 0.57. Six conduction edges by internal photoemission were from 0.4 eV too low to 1.4 eV too high. These figures are from before hydrogen was tethered to the anions in the melt. The channel's gap, which the barrier for electrons subtracts, is unchecked, as are the density, the permittivity and the bonds.", "properties": {}}, "caveats": ["The barriers rest on the dipoles of the film's faces, which the potential and the assumed amount of hydrogen set, and the standard errors leave that out. The potential feels no long-range field, and nothing keeps a film unpolarised. So a stack's barriers are for the film's middle, between faces whose own can differ by 2 eV. An insulator that is grown on a sheet may meet it quite differently, and its screening of the sheet's gap isn't included.", "A stack has a gap if r²SCAN gives it over 0.3 eV at its one k-point. The others are averaged in, and the mean is unsound if they are the majority.", "By our own rule, a cell is partly crystallised if its cations' strongest Bragg peak is over half a perfect crystal's. Glassy ones have 0.15 to 0.4 of it, and some lie between.", "The hybrid's gaps of these glasses can miss those of real films by about 2 eV either way. Silica's is 9.9 eV against a measured 8.9 (Afanas'ev and Stesmans, 2000).", "The quick quench leaves defects in some films, such as molecules of water, or silicon with under four anions."], "this_stack": {"electron_barrier_ev": 1.408, "hole_barrier_ev": 1.568, "r2scan_gap_at_one_k_point_ev": 2.431}, "mean_of_all_stacks": {"electron_barrier_ev": 1.283, "hole_barrier_ev": 1.693, "percent_with_a_gap": 100.0}, "partly_crystallised": false, "strongest_bragg_peak_of_the_cations": 0.204, "closest_pair_across_without_hydrogen": {"atoms": "S–O", "angstrom": 3.0}, "hydrogens_on_no_anion": 0, "quench_ps": 15.0, "structure_from_learned_potential": {"lattice_angstrom": [[10.97, 0.0, 0.0], [-5.485, 9.5, 0.0], [0.0, 0.0, 25.904]], "sites_fractional": [["W", 0.1729, 0.6662, 0.0579], ["S", 0.838, 0.3309, 0.9978], ["S", 0.838, 0.3331, 0.1188], ["W", 0.3387, 0.9989, 0.0596], ["S", 0.005, 0.6664, 0.9978], ["S", 0.0035, 0.6636, 0.1164], ["W", 0.1717, 0.1652, 0.0596], ["S", 0.8375, 0.8325, 0.9985], ["S", 0.8377, 0.8312, 0.1186], ["W", 0.3381, 0.4993, 0.0587], ["S", 0.0055, 0.1651, 0.9991], ["S", 0.0045, 0.166, 0.1196], ["W", 0.5045, 0.8328, 0.0585], ["S", 0.1713, 0.4985, 0.9983], ["S", 0.1718, 0.5002, 0.1187], ["W", 0.5054, 0.3323, 0.0592], ["S", 0.1739, 0.0004, 0.9994], ["S", 0.1704, 0.9979, 0.1196], ["W", 0.6705, 0.665, 0.0584], ["S", 0.338, 0.3308, 0.9993], ["S", 0.3384, 0.3337, 0.1194], ["W", 0.8377, 0.9989, 0.0591], ["S", 0.5042, 0.6656, 0.998], ["S", 0.5047, 0.6666, 0.1183], ["W", 0.6716, 0.1656, 0.0588], ["S", 0.3388, 0.8339, 0.9981], ["S", 0.3373, 0.831, 0.1192], ["W", 0.836, 0.497, 0.0577], ["S", 0.5045, 0.1654, 0.9988], ["S", 0.5057, 0.1662, 0.1197], ["W", 0.0051, 0.8332, 0.0582], ["S", 0.6697, 0.4983, 0.998], ["S", 0.6722, 0.5002, 0.1189], ["W", 0.0044, 0.3324, 0.0589], ["S", 0.6722, 0.9992, 0.9984], ["S", 0.6713, 0.9989, 0.1191], ["O", 0.1245, 0.9119, 0.8189], ["O", 0.2904, 0.5946, 0.6967], ["La", 0.9079, 0.54, 0.719], ["O", 0.2451, 0.2184, 0.3704], ["O", 0.7247, 0.7599, 0.3464], ["O", 0.1597, 0.4217, 0.45], ["O", 0.4834, 0.2175, 0.4566], ["Ga", 0.3879, 0.4091, 0.5744], ["Ga", 0.5259, 0.3876, 0.6781], ["O", 0.7301, 0.0133, 0.8654], ["La", 0.9367, 0.8635, 0.4879], ["O", 0.7047, 0.3145, 0.5602], ["O", 0.4745, 0.6044, 0.5907], ["O", 0.7052, 0.2133, 0.3773], ["Ga", 0.8077, 0.4743, 0.596], ["O", 0.9058, 0.9454, 0.6483], ["Ga", 0.0454, 0.5163, 0.8319], ["Ga", 0.6693, 0.8369, 0.8473], ["O", 0.5715, 0.5834, 0.695], ["O", 0.9454, 0.3459, 0.8667], ["O", 0.7691, 0.631, 0.2664], ["Ga", 0.1143, 0.712, 0.5868], ["O", 1.0, 0.7849, 0.4154], ["O", 0.0484, 0.3772, 0.3509], ["Ga", 0.1403, 0.5254, 0.3969], ["O", 0.7131, 0.4808, 0.6538], ["O", 0.733, 0.326, 0.2693], ["O", 0.253, 0.3911, 0.8896], ["La", 0.7373, 0.7126, 0.6195], ["Ga", 0.5523, 0.104, 0.4203], ["Ga", 0.938, 0.6218, 0.381], ["Ga", 0.4014, 0.6709, 0.275], ["O", 0.0281, 0.6932, 0.3174], ["Ga", 0.4392, 0.6079, 0.6606], ["Ga", 0.6449, 0.6024, 0.3865], ["Ga", 0.1033, 0.3922, 0.2847], ["O", 0.7299, 0.4535, 0.8141], ["O", 0.0348, 0.9751, 0.8982], ["O", 0.5912, 0.9228, 0.3953], ["Ga", 0.3682, 0.3757, 0.3345], ["La", 0.219, 0.1811, 0.8406], ["Ga", 0.1136, 0.6593, 0.2597], ["Ga", 0.7619, 0.192, 0.5416], ["O", 0.0516, 0.2158, 0.2537], ["O", 0.2828, 0.7861, 0.6225], ["O", 0.7884, 0.5884, 0.5485], ["Ga", 0.8395, 0.0759, 0.6451], ["La", 0.83, 0.1523, 0.798], ["O", 0.8571, 0.7083, 0.7339], ["La", 0.6947, 0.4231, 0.4802], ["O", 0.9591, 0.6255, 0.8517], ["O", 0.0275, 0.0778, 0.5501], ["La", 0.0599, 0.9322, 0.7289], ["O", 0.052, 0.9608, 0.3089], ["O", 0.6523, 0.8448, 0.7733], ["O", 0.9585, 0.3098, 0.5301], ["Ga", 0.0591, 0.9878, 0.6029], ["La", 0.6311, 0.5957, 0.7815], ["O", 0.3484, 0.2267, 0.5585], ["O", 0.761, 0.0812, 0.7061], ["O", 0.3202, 0.4203, 0.791], ["O", 0.7415, 0.509, 0.3671], ["O", 0.711, 0.6596, 0.4518], ["O", 0.0538, 0.1417, 0.7721], ["La", 0.2976, 0.2967, 0.4572], ["Ga", 0.7525, 0.9179, 0.3812], ["O", 0.5169, 0.6162, 0.2351], ["Ga", 0.6817, 0.7506, 0.2709], ["O", 0.1326, 0.745, 0.7295], ["O", 0.5214, 0.3278, 0.7454], ["O", 0.2837, 0.6966, 0.3836], ["O", 0.4989, 0.3846, 0.29], ["Ga", 0.1334, 0.4826, 0.5129], ["O", 0.503, 0.2009, 0.6573], ["Ga", 0.3653, 0.1165, 0.6082], ["O", 0.2959, 0.4813, 0.2982], ["Ga", 0.9486, 0.7888, 0.2745], ["La", 0.167, 0.3499, 0.7203], ["O", 0.3014, 0.0513, 0.7512], ["La", 0.8962, 0.2257, 0.4171], ["O", 0.004, 0.4174, 0.7687], ["Ga", 0.6031, 0.9055, 0.7162], ["O", 0.1681, 0.6535, 0.5291], ["O", 0.2019, 0.0395, 0.648], ["La", 0.2044, 0.9753, 0.3758], ["O", 0.7257, 0.0568, 0.589], ["O", 0.3004, 0.7499, 0.2574], ["La", 0.4877, 0.8466, 0.5664], ["Ga", 0.2772, 0.7575, 0.6914], ["O", 0.7021, 0.1645, 0.4754], ["Ga", 0.4759, 0.1258, 0.7222], ["O", 0.0308, 0.4737, 0.2444], ["La", 0.6064, 0.0651, 0.3073], ["O", 0.4561, 0.7151, 0.4852], ["O", 0.3607, 0.3779, 0.6498], ["O", 0.8351, 0.0672, 0.3319], ["O", 0.2201, 0.3951, 0.5496], ["Ga", 0.3559, 0.058, 0.4976], ["Ga", 0.6858, 0.4519, 0.2959], ["Ga", 0.5762, 0.2808, 0.8105], ["O", 0.968, 0.5036, 0.4224], ["O", 0.0649, 0.7791, 0.223], ["O", 0.2343, 0.6403, 0.8376], ["Ga", 0.9687, 0.8089, 0.858], ["O", 0.4204, 0.1681, 0.849], ["O", 0.4582, 0.4846, 0.3931], ["O", 0.571, 0.8324, 0.2881], ["O", 0.433, 0.0433, 0.3577], ["Ga", 0.3315, 0.5429, 0.8429], ["O", 0.1967, 0.04, 0.4668], ["O", 0.398, 0.0117, 0.5601], ["O", 0.0357, 0.825, 0.5733], ["O", 0.7107, 0.8034, 0.542], ["O", 0.5701, 0.8111, 0.6544], ["Ga", 0.0541, 0.2455, 0.5725], ["O", 0.4969, 0.4654, 0.5101], ["Ga", 0.4251, 0.7976, 0.4286], ["Ga", 0.9501, 0.0417, 0.288], ["O", 0.882, 0.0002, 0.4324], ["O", 0.4363, 0.9133, 0.7222], ["O", 0.7905, 0.7619, 0.8451], ["O", 0.0119, 0.2425, 0.6408], ["La", 0.3325, 0.9151, 0.8098], ["O", 0.5982, 0.14, 0.7777], ["O", 0.8505, 0.8904, 0.2441], ["O", 0.408, 0.9445, 0.4583], ["O", 0.9825, 0.5603, 0.6267], ["Ga", 0.5845, 0.6587, 0.5008], ["O", 0.5161, 0.6615, 0.855], ["H", 0.0265, 0.7486, 0.1886], ["H", 0.8314, 0.3741, 0.2579], ["H", 0.4967, 0.5206, 0.2439], ["H", 0.0429, 0.2117, 0.2163], ["H", 0.8542, 0.5519, 0.8432], ["H", 0.9667, 0.9723, 0.9223], ["H", 0.9288, 0.3452, 0.9033], ["H", 0.2557, 0.4135, 0.9256]]}, "structure_after_r2scan": {"lattice_angstrom": [[10.97, 0.0, 0.0], [-5.485, 9.5, 0.0], [0.0, 0.0, 25.904]], "sites_fractional": [["W", 0.1699, 0.6458, 0.055], ["S", 0.8351, 0.3106, 0.9946], ["S", 0.8349, 0.3119, 0.1159], ["W", 0.3359, 0.9782, 0.0555], ["S", 0.0024, 0.645, 0.9941], ["S", 0.0009, 0.6433, 0.114], ["W", 0.1693, 0.1448, 0.0553], ["S", 0.8348, 0.8114, 0.9943], ["S", 0.8352, 0.8107, 0.1155], ["W", 0.3359, 0.4782, 0.0551], ["S", 0.0025, 0.1458, 0.9952], ["S", 0.0023, 0.1449, 0.1161], ["W", 0.5022, 0.8114, 0.055], ["S", 0.1684, 0.4784, 0.9952], ["S", 0.1698, 0.4791, 0.1159], ["W", 0.5024, 0.3114, 0.0552], ["S", 0.171, 0.979, 0.9947], ["S", 0.1686, 0.9778, 0.1159], ["W", 0.6684, 0.6446, 0.0548], ["S", 0.3358, 0.3108, 0.9946], ["S", 0.336, 0.3119, 0.1159], ["W", 0.8352, 0.9779, 0.0553], ["S", 0.5017, 0.6446, 0.9941], ["S", 0.5024, 0.6451, 0.1153], ["W", 0.6688, 0.1443, 0.0553], ["S", 0.3361, 0.8124, 0.9943], ["S", 0.3358, 0.8113, 0.1159], ["W", 0.8341, 0.4773, 0.0545], ["S", 0.5023, 0.1445, 0.9947], ["S", 0.5027, 0.145, 0.116], ["W", 0.0024, 0.8123, 0.0546], ["S", 0.6678, 0.4776, 0.994], ["S", 0.6689, 0.4786, 0.1156], ["W", 0.0019, 0.3119, 0.0556], ["S", 0.6689, 0.9779, 0.9945], ["S", 0.6686, 0.9775, 0.116], ["O", 0.1347, 0.924, 0.8217], ["O", 0.2989, 0.6105, 0.6979], ["La", 0.9138, 0.5533, 0.7189], ["O", 0.2396, 0.2182, 0.3724], ["O", 0.7141, 0.7591, 0.3461], ["O", 0.1561, 0.4232, 0.4523], ["O", 0.4859, 0.2251, 0.4574], ["Ga", 0.3904, 0.4163, 0.5763], ["Ga", 0.5319, 0.3969, 0.6784], ["O", 0.7608, 0.0233, 0.8652], ["La", 0.9352, 0.8659, 0.4901], ["O", 0.7083, 0.3253, 0.5596], ["O", 0.4795, 0.6126, 0.5924], ["O", 0.7058, 0.2156, 0.3801], ["Ga", 0.8132, 0.4855, 0.5951], ["O", 0.9158, 0.9567, 0.6505], ["Ga", 0.054, 0.5335, 0.8326], ["Ga", 0.6723, 0.8435, 0.8464], ["O", 0.576, 0.5921, 0.6949], ["O", 0.955, 0.3665, 0.8695], ["O", 0.7644, 0.6283, 0.2684], ["Ga", 0.1177, 0.7198, 0.5862], ["O", 0.9962, 0.7851, 0.4168], ["O", 0.0457, 0.3795, 0.3541], ["Ga", 0.1327, 0.5273, 0.4004], ["O", 0.7176, 0.4903, 0.653], ["O", 0.7268, 0.3229, 0.2719], ["O", 0.245, 0.396, 0.8856], ["La", 0.746, 0.7235, 0.6218], ["Ga", 0.5509, 0.1085, 0.4215], ["Ga", 0.9338, 0.6218, 0.3825], ["Ga", 0.3973, 0.6657, 0.2702], ["O", 0.0215, 0.6841, 0.318], ["Ga", 0.4475, 0.6241, 0.6616], ["Ga", 0.6386, 0.6039, 0.3874], ["Ga", 0.0986, 0.3894, 0.2881], ["O", 0.7435, 0.4678, 0.8135], ["O", 0.0261, 0.9875, 0.8977], ["O", 0.5827, 0.9185, 0.3948], ["Ga", 0.3619, 0.375, 0.3359], ["La", 0.2336, 0.1906, 0.839], ["Ga", 0.0999, 0.6452, 0.2596], ["Ga", 0.7634, 0.1997, 0.5438], ["O", 0.0544, 0.2124, 0.2588], ["O", 0.2873, 0.7913, 0.621], ["O", 0.7932, 0.5997, 0.5476], ["Ga", 0.8474, 0.0845, 0.6487], ["La", 0.8454, 0.1738, 0.8], ["O", 0.8638, 0.7222, 0.7296], ["La", 0.6981, 0.4318, 0.4796], ["O", 0.966, 0.64, 0.8535], ["O", 0.03, 0.0857, 0.5521], ["La", 0.0664, 0.945, 0.7296], ["O", 0.0492, 0.9538, 0.3116], ["O", 0.6149, 0.8294, 0.7761], ["O", 0.9591, 0.3142, 0.5326], ["Ga", 0.0681, 0.9986, 0.6041], ["La", 0.6287, 0.5988, 0.7817], ["O", 0.348, 0.2314, 0.56], ["O", 0.7718, 0.0834, 0.7114], ["O", 0.3447, 0.4422, 0.7903], ["O", 0.7363, 0.5104, 0.3694], ["O", 0.707, 0.6663, 0.4522], ["O", 0.0653, 0.1585, 0.772], ["La", 0.297, 0.3022, 0.459], ["Ga", 0.7455, 0.9147, 0.3836], ["O", 0.5153, 0.6085, 0.2342], ["Ga", 0.6777, 0.7496, 0.2706], ["O", 0.1431, 0.7598, 0.7314], ["O", 0.5335, 0.3405, 0.7463], ["O", 0.2712, 0.7013, 0.3879], ["O", 0.4949, 0.3866, 0.2916], ["Ga", 0.1329, 0.4872, 0.5152], ["O", 0.5098, 0.2108, 0.6587], ["Ga", 0.3731, 0.1251, 0.6094], ["O", 0.2923, 0.4812, 0.2988], ["Ga", 0.9444, 0.7841, 0.2767], ["La", 0.1813, 0.3661, 0.7205], ["O", 0.3093, 0.069, 0.7549], ["La", 0.8935, 0.2237, 0.4203], ["O", 0.0132, 0.4322, 0.7701], ["Ga", 0.6048, 0.9158, 0.7182], ["O", 0.155, 0.6555, 0.5268], ["O", 0.2096, 0.0433, 0.6495], ["La", 0.2054, 0.9771, 0.3796], ["O", 0.7322, 0.0701, 0.5937], ["O", 0.2847, 0.7291, 0.2499], ["La", 0.5017, 0.8618, 0.5676], ["Ga", 0.2822, 0.7709, 0.6903], ["O", 0.697, 0.1555, 0.4786], ["Ga", 0.4818, 0.1379, 0.7241], ["O", 0.0147, 0.4578, 0.2463], ["La", 0.607, 0.0659, 0.3089], ["O", 0.4563, 0.724, 0.4879], ["O", 0.3636, 0.382, 0.6513], ["O", 0.8322, 0.0643, 0.3344], ["O", 0.2221, 0.4043, 0.5527], ["Ga", 0.3588, 0.0672, 0.4996], ["Ga", 0.681, 0.4499, 0.2986], ["Ga", 0.5897, 0.2938, 0.8116], ["O", 0.9571, 0.5008, 0.4253], ["O", 0.0495, 0.7645, 0.2224], ["O", 0.2444, 0.6543, 0.8378], ["Ga", 0.9733, 0.822, 0.858], ["O", 0.4371, 0.1907, 0.8523], ["O", 0.4523, 0.4855, 0.3943], ["O", 0.5639, 0.8314, 0.2825], ["O", 0.4338, 0.0498, 0.3577], ["Ga", 0.3428, 0.5566, 0.8434], ["O", 0.1966, 0.0458, 0.4694], ["O", 0.4092, 0.0235, 0.561], ["O", 0.037, 0.8322, 0.5757], ["O", 0.7116, 0.8112, 0.5436], ["O", 0.5786, 0.8244, 0.6558], ["Ga", 0.0566, 0.2529, 0.5751], ["O", 0.4963, 0.4713, 0.5115], ["Ga", 0.4187, 0.8009, 0.4309], ["Ga", 0.9482, 0.0367, 0.2917], ["O", 0.8743, 0.9976, 0.4348], ["O", 0.4412, 0.931, 0.7199], ["O", 0.7991, 0.776, 0.8385], ["O", 0.0188, 0.2524, 0.6441], ["La", 0.3351, 0.9162, 0.8087], ["O", 0.6068, 0.1498, 0.7793], ["O", 0.85, 0.8896, 0.2456], ["O", 0.4018, 0.9507, 0.4576], ["O", 0.9868, 0.5697, 0.6271], ["Ga", 0.5837, 0.6646, 0.503], ["O", 0.5245, 0.6692, 0.8629], ["H", 0.9954, 0.7245, 0.1913], ["H", 0.8266, 0.3695, 0.2615], ["H", 0.4968, 0.5148, 0.2458], ["H", 0.0503, 0.2093, 0.2215], ["H", 0.8611, 0.5647, 0.843], ["H", 0.9431, 0.9954, 0.9037], ["H", 0.9218, 0.3685, 0.9037], ["H", 0.1986, 0.4061, 0.9156]]}, "definitions": "The barrier for holes is the channel's valence edge less the insulator's, and that for electrons is the insulator's conduction edge less the channel's. By our own rule, the glass's valence edge passes over one filled level for every 20 anions, which in oxides usually puts it 0.2 to 0.7 eV under the highest, and with nitrogen can put it further. Its conduction edge passes over up to as many empty levels that are spread over fewer than ten atoms.", "run_times": ["r²SCAN and HSE06 on the channel in our DFT code, 2 runs (3 to 12 atoms): 22 to 28 s each on 16 vCPUs (AMD EPYC, Intel Xeon).", "melt, quench and vibrations of the glass with PET-MAD, 6 runs (110 atoms): 2,266 to 2,457 s each on 4 vCPUs (AMD EPYC).", "r²SCAN relaxation of the glass in our DFT code, 6 runs (110 atoms): 172 to 294 s each on 16 vCPUs (AMD EPYC, Intel Xeon).", "levels of the glass in our DFT code, once with HSE06 and twice with dielectric-dependent PBE0, 6 runs (110 atoms): 344 to 837 s each on 16 vCPUs (AMD EPYC, Intel Xeon).", "melt and quench of the film with PET-MAD, 16 runs (137 atoms): 1,818 to 2,913 s each on 4 vCPUs (AMD EPYC).", "relaxation of the sheet on the film with PET-MAD and D3, 16 runs (173 atoms): 175 to 677 s each on 4 vCPUs (AMD EPYC, Intel Xeon).", "r²SCAN+rVV10 relaxation of the stack in our DFT code, 16 runs (173 atoms): 71 to 348 s each on 16 vCPUs (AMD EPYC, Intel Xeon)."]}